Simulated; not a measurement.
{"formula": "CaTaNbO6", "space_group": "P-31c", "property": "relaxed structure and formation energy", "method": {"name": "r²SCAN", "program": "dft", "known_error": "On oxides and halides in our tests, it missed measured formation enthalpies by 0.07 eV per atom and volumes by 1% on average. Its competing phases and elements may have used any of our builds. Put on one zero, their energies agreed within 0.13 meV per atom in nine of ten, but about one magnetic run in fifty ended in another state."}, "notes": ["A learned potential took the relaxation's first steps, and DFT finished it. No distortion of lower symmetry was looked for, except any that an order of spins or orbitals brings, so the crystal may be unstable against one.", "The values with spin–orbit coupling rest on a further run, with no atom moved. All the others leave it out.", "The hull is built from a list of measured and predicted phases of these elements, in the same method. Most of those were relaxed by a learned potential and then loosely by DFT, which in a few left the potential's cell as it was.", "In our tests the cohesive energies of 22 transition metals missed by 0.4 eV per atom on average, and a compound carries its elements' errors in proportion.", "The formation energy is relative to fcc Ca, bcc Ta, bcc Nb and O₂ molecules.", "Our list of phases has no other structure of this formula, so none was compared.", "In a wide-gap oxide of Ti, V, Nb, Ta, Mo or W, the gap in r²SCAN is typically 0 to 15% below the measured edge of absorption, by our tests."], "values": {"formation_energy_eV_per_atom": -3.162, "energy_above_hull_meV_per_atom": 47, "cohesive_energy_eV_per_atom": 6.89, "band_gap_eV": 4.31, "gap_is_direct": true, "least_direct_gap_eV": 4.31, "density_g_per_cm3": 5.7, "volume_Å3_per_atom": 13.28, "magnetic_order": "none", "formation_energy_with_spin_orbit_eV_per_atom": -3.161, "band_gap_with_spin_orbit_eV": 4.31, "least_direct_gap_with_spin_orbit_eV": 4.31, "dimensions_of_bonding": 3, "is_polar": false, "nearest_neighbours_Å": {"Nb–O": 1.99, "Ta–O": 1.99, "Ca–O": 2.4}, "neighbours": {"Ca": "6 O at 2.40 Å [CaO₆ octahedron]", "Ta": "6 O at 1.99 Å [TaO₆ octahedron, angles 80 to 94°]", "Nb": "6 O at 1.99 Å [NbO₆ octahedron, angles 80 to 94°]", "O": "1 Ta at 1.99 Å, 1 Nb at 1.99 Å (Ta–O–Nb 100°) and 1 Ca at 2.40 Å"}, "shortest_distances_of_other_pairs_Å": {"Ta–Nb": 3.05, "Ca–Ta": 3.93, "Ca–Nb": 3.93}, "lowest_mixture_of_other_formulas": [{"formula": "CaNb2O6", "space_group": "Pbcn", "share_of_atoms": 0.5, "formation_energy_eV_per_atom": -3.127, "structure_is_from": "the Materials Project"}, {"formula": "CaTa2O6", "space_group": "Pnma", "share_of_atoms": 0.5, "formation_energy_eV_per_atom": -3.29, "structure_is_from": "the Materials Project"}], "energy_above_that_mixture_meV_per_atom": 47}, "structure": {"cell": {"a": 5.276, "c": 9.912}, "sites": [["Ca", "2b", 0, 0, 0], ["Ta", "2c", "1/3", "2/3", 0.25], ["Nb", "2d", "2/3", "1/3", 0.25], ["O", "12i", 0.0004, 0.3699, 0.1415]], "relaxed_in": "r²SCAN", "before_relaxation": {"source": "a calculated one from the Alexandria database", "space_group": "P-31c", "cell": {"a": 5.33, "c": 10.081}, "sites": [["Ca", "2b", 0, 0, 0], ["Ta", "2c", "1/3", "2/3", 0.25], ["Nb", "2d", "2/3", "1/3", 0.25], ["O", "12i", 0.0022, 0.3698, 0.1417]]}}, "notes_on_the_results": {"notes": ["Through its 6 O, Ca shares corners with 6 Ta and 6 Nb. Through its 6 O, Ta shares edges with 3 Nb, and corners with 6 Ca. Through its 6 O, Nb shares edges with 3 Ta, and corners with 6 Ca.", "No moments survive from a start with parallel spins.", "The band gap is direct, at M. The valence bands are as high at a point near k = (0.38, 0, 0), to within 0.01 eV. Here k is in the reciprocal axes of the conventional cell."]}, "run_times": {"relaxation_and_ground_state": ["The learned potential PET-MAD, first guess at the structure, which DFT may not use (18 atoms): 16 s on 4 vCPUs (AMD EPYC).", "r²SCAN single point, 3 runs (18 atoms): from 7 s (32 k-points) to 16 s (196 k-points) on 4 vCPUs (AMD EPYC), summing to 38 s.", "r²SCAN relaxation (18 atoms, 48 k-points, 5 steps): 12 s on 4 vCPUs (AMD EPYC).", "r²SCAN single point with band energies (18 atoms, 48 k-points, bands at 52 k-points): 7 s on 16 vCPUs (AMD EPYC).", "r²SCAN single point with band energies (18 atoms, 48 k-points, bands at 21 k-points): 14 s on 4 vCPUs (AMD EPYC).", "r²SCAN+SOC single point with band energies (18 atoms, 32 k-points, bands at 9 k-points): 13 s on 16 vCPUs (AMD EPYC).", "Together these used 11 vCPU-minutes."]}}